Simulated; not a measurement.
{"formula": "Ag3SnI2F6", "space_group": "C2/m", "property": "magnetic ground state among collinear orders", "method": {"name": "r²SCAN", "program": "dft", "known_error": "On oxides and halides that come out as metals without a U in our tests, it told rightly whether a magnet has a net moment or is an antiferromagnet in 25 of 44, and gave moments to 32 of 38 that have no magnetic order. Its competing phases and elements may have used any of our builds. Put on one zero, their energies agreed within 0.13 meV per atom in nine of ten, but about one magnetic run in fifty ended in another state."}, "notes": ["The moments are spins alone, and a site's is that within a sphere whose radius is about 0.4 of its atom's shortest bond.", "A label such as Ag1 counts that element's sites, in the structure's order.", "The values with spin–orbit coupling rest on a further run, with no atom moved and the spins started along c. All the others leave it out.", "Without a U, r²SCAN can turn an insulating oxide or halide with moments into a metal.", "r²SCAN can give a metal moments that are too large, or that the real one lacks, and can choose the wrong order."], "caution": "Some of these results are doubtful; see the notes after them.", "structure": {"cell": {"a": 13.69, "b": 6.613, "c": 5.216, "beta": 89.09}, "sites": [["Ag", "2a", 0, 0, 0], ["Ag", "4f", 0.25, 0.25, 0.5], ["Sn", "2d", 0, 0.5, 0.5], ["I", "4i", 0.1948, 0, 0.1152], ["F", "4i", 0.3731, 0, 0.6873], ["F", "8j", 0.0549, 0.2844, 0.7197]], "relaxed_in": "r²SCAN", "starting_structure": "a calculated one from the Alexandria database"}, "values": {"magnetic_order": "ferromagnetic", "kind_of_order_is_decided_in_this_method": false, "net_moment_μB_per_formula_unit": 0.58, "magnetisation_T": 0.029, "site_moments_μB": {"Ag1": 0.17, "Ag2": 0.04, "I": 0.08}, "spin_polarisation_at_fermi_level_percent": -45, "with_spin_orbit": {"sizes_of_spin_moments_μB": {"Ag": {"from": 0.02, "to": 0.13}}, "net_spin_moment_μB_per_formula_unit": 0.41}, "without_it_on_the_same_k_points": {"sizes_of_spin_moments_μB": {"Ag": {"from": 0.03, "to": 0.16}}, "net_spin_moment_μB_per_formula_unit": 0.51}, "list_of_orders": [{"order": "parallel spins", "energy_meV_per_magnetic_atom": 0}, {"order": "no moments", "energy_meV_per_magnetic_atom": 10.2}]}, "ground_state": {"method": "r²SCAN", "program": "dft", "energy_above_hull_meV_per_atom": 22}, "notes_on_the_results": {"notes": ["By their coarse meshes of k-points, the list's energies can be several meV off.", "The polarisation is averaged over about 0.1 eV, and is negative since it favours the minority spin.", "The magnetic order is undecided, since a rougher run with opposed spins, which are slight within the atomic spheres, ended near or below parallel spins and wasn't followed up. The values are for the lowest of the other states.", "No state is clearly lower than this one, of those found from nine collinear starts. The list's distances and energies, per magnetic atom, are from rougher runs with fewer k-points, on the structure relaxed from parallel spins. With the two compared states relaxed and with the full k-points, the best other state lies 10.1 meV per magnetic atom higher. One rougher run, whose opposed spins are slight within the atomic spheres, ended 3.8 meV per magnetic atom above parallel spins, and isn't counted among the other states. So parallel spins may lead by less or not at all. The atoms that count as magnetic here are 1/3 of the Ag.", "The ground state's Fermi level lies about 0.4 eV below a gap of about 2.2 eV, with 1 hole between them for every 12 atoms."]}}